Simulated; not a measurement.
{"formula": "MnV(P2O7)2", "space_group": "P1", "property": "band gap", "method": {"name": "HSE06, without phonons or spin–orbit coupling", "program": "dft", "known_error": "In our tests on 44 magnetic insulators of 3d metals, HSE06 missed the measured gap, mostly an edge of absorption, by 0.7 eV on average, and was usually too wide."}, "notes": ["The least direct gap is taken within one spin.", "Coordinates of k are in the reciprocal axes of the conventional cell.", "The remaining notes are on the crystal's structure and ground state.", "r²SCAN+U can choose the wrong magnetic order, or give one to a crystal that really has none."], "caution": "The crystal's structure or ground state is in some doubt; see the notes after the results.", "values": {"band_gap_eV": 1.84, "gap_type": "indirect, but nearly direct", "valence_top_at": "zone-boundary point k = (0, 0, 0.5)", "conduction_bottom_at": "Γ", "least_direct_gap_eV": 1.86, "least_direct_gap_at": "zone-boundary point k = (0, 0, 0.5)", "sizes_of_the_largest_moments_within_atomic_spheres_μB": {"Mn": 3.35}}, "structure": {"cell": {"a": 4.759, "b": 6.994, "c": 7.987, "alpha": 87.37, "beta": 88.47, "gamma": 73.11}, "sites": [["Mn", "1a", -0.0026, 0.0016, 0.0017], ["V", "1a", 0.4259, 0.544, 0.5021], ["P", "1a", 0.4498, 0.1571, 0.7668], ["P", "1a", 0.6073, 0.765, 0.1802], ["P", "1a", 0.8171, 0.7675, 0.6909], ["P", "1a", 0.9941, 0.3765, 0.2733], ["O", "1a", 0.0558, 0.7126, 0.5534], ["O", "1a", 0.0872, 0.1865, 0.1863], ["O", "1a", 0.1675, 0.1089, 0.811], ["O", "1a", 0.2546, 0.4458, 0.3284], ["O", "1a", 0.3701, 0.8104, 0.0524], ["O", "1a", 0.3796, 0.3482, 0.6524], ["O", "1a", 0.4836, 0.7443, 0.3599], ["O", "1a", 0.603, 0.6417, 0.672], ["O", "1a", 0.6279, 0.1717, 0.9162], ["O", "1a", 0.6363, 0.9933, 0.6412], ["O", "1a", 0.7892, 0.38, 0.4287], ["O", "1a", 0.7975, 0.9033, 0.1836], ["O", "1a", 0.8081, 0.5437, 0.1454], ["O", "1a", 0.9334, 0.7574, 0.8618]], "relaxed_in": "r²SCAN+U (U = 1.7 eV on Mn and 1 eV on V)", "starting_structure": "a calculated one from the Materials Project"}, "ground_state": {"method": "r²SCAN+U", "program": "dft", "energy_above_hull_meV_per_atom": 28, "band_gap_eV": 0.79, "magnetic_order": "ferromagnetic", "kind_of_order_is_decided_in_this_method": false}, "notes_on_the_results": {"notes": ["Both edges belong to the majority spin.", "The remaining notes are on the crystal's structure and ground state.", "The magnetic order is undecided, since the lowest states are too close to rank with confidence.", "The gap depends on the order: in r²SCAN+U and on the same k-points, another state, with opposed spins and no net moment, has a gap that is 0.06 eV wider."]}, "run_times": {"this_property": ["HSE06 single point with band energies (20 atoms, 30 k-points, bands at 10 k-points, spin-polarised): 90 s on 16 vCPUs (AMD EPYC)."]}}